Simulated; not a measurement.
{"formula": "KCaHF2", "space_group": "P4/mmm", "property": "relaxed structure and formation energy", "method": {"name": "r²SCAN", "program": "dft", "known_error": "On oxides and halides in our tests, it missed measured formation enthalpies by 0.07 eV per atom and volumes by 1% on average. Its competing phases and elements may have used any of our builds. Put on one zero, their energies agreed within 0.13 meV per atom in nine of ten, but about one magnetic run in fifty ended in another state."}, "notes": ["A learned potential took the relaxation's first steps, and DFT finished it. No distortion of lower symmetry was looked for, except any that an order of spins or orbitals brings, so the crystal may be unstable against one.", "The hull is built from a list of measured and predicted phases of these elements, in the same method. Most of those were relaxed by a learned potential and then loosely by DFT, which in a few left the potential's cell as it was.", "The formation energy leaves out zero-point energy, which matters with so much hydrogen.", "The formation energy is relative to bcc K, fcc Ca, H₂ molecules and F₂ molecules.", "Our list of phases has no other structure of this formula, so none was compared.", "The gap in r²SCAN is typically 20 to 30% too narrow, by our tests."], "values": {"formation_energy_eV_per_atom": -2.624, "energy_above_hull_meV_per_atom": 40, "cohesive_energy_eV_per_atom": 4.03, "band_gap_eV": 4.99, "gap_is_direct": false, "least_direct_gap_eV": 5.35, "density_g_per_cm3": 2.27, "volume_Å3_per_atom": 17.26, "magnetic_order": "none", "dimensions_of_bonding": 3, "is_polar": false, "nearest_neighbours_Å": {"Ca–F": 2.21, "Ca–H": 2.21, "K–F": 3.12}, "neighbours": {"K": "8 F at 3.12 Å and 4 H at 3.13 Å [KF₈H₄ cuboctahedron]", "Ca": "2 H at 2.21 Å and 4 F at 2.21 Å [CaH₂F₄ octahedron]", "H": "2 Ca at 2.21 Å (180° apart) and 4 K at 3.13 Å", "F": "2 Ca at 2.21 Å (180° apart) and 4 K at 3.12 Å"}, "shortest_distances_of_other_pairs_Å": {"K–Ca": 3.83}, "lowest_mixture_of_other_formulas": [{"formula": "CaF2", "space_group": "Fm-3m", "share_of_atoms": 0.6, "formation_energy_eV_per_atom": -4.245, "structure_is_from": "the Materials Project"}, {"formula": "KH", "space_group": "Fm-3m", "share_of_atoms": 0.4, "formation_energy_eV_per_atom": -0.292, "structure_is_from": "the Materials Project"}], "energy_above_that_mixture_meV_per_atom": 40}, "structure": {"cell": {"a": 4.423, "c": 4.41}, "sites": [["K", "1a", 0, 0, 0], ["Ca", "1d", 0.5, 0.5, 0.5], ["H", "1c", 0.5, 0.5, 0], ["F", "2e", 0, 0.5, 0.5]], "relaxed_in": "r²SCAN", "before_relaxation": {"source": "a calculated one from the Alexandria database", "space_group": "P4/mmm", "cell": {"a": 4.478, "c": 4.451}, "sites": [["K", "1a", 0, 0, 0], ["Ca", "1d", 0.5, 0.5, 0.5], ["H", "1c", 0.5, 0.5, 0], ["F", "2e", 0, 0.5, 0.5]]}}, "notes_on_the_results": {"notes": ["Through its 2 H and 4 F, Ca shares corners with 6 Ca (Ca–H/F–Ca 180°). That count leaves out K.", "No moments survive from a start with parallel spins.", "The band gap is indirect, from R to X. The least direct gap lies at R."]}, "run_times": {"relaxation_and_ground_state": ["r²SCAN single point, 2 runs (5 atoms): 6 s (5×5×5 k-mesh, spin-polarised) and 8 s (432 k-points) on 4 vCPUs (Intel Xeon).", "r²SCAN relaxation (5 atoms, 5×5×5 k-mesh, 4 steps): 8 s on 4 vCPUs (Intel Xeon).", "r²SCAN single point with band energies, 2 runs (5 atoms, 5×5×5 k-mesh): 5 s (bands at 23 k-points) and 8 s (bands at 88 k-points) on 4 vCPUs (Intel Xeon).", "Together these used 2.3 vCPU-minutes."]}}